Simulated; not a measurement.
{"formula": "C12H8N4NiO2", "space_group": "P2_1/c", "property": "orbital make-up of the electronic states", "method": {"name": "r²SCAN+rVV10, with Löwdin's projections of the states", "program": "our DFT code", "known_error": "In our tests on 61 crystals, our DFT code and VASP agreed within 0.05 eV on a centre and 1 point on a share nine times in ten, but another choice of orbitals often changes a share by 10 to 60% of itself, and typically moves a centre by 0.1 eV, or by 0.3 for an early metal's d and 0.7 for a metal's p."}, "notes": ["Our DFT code projects the states on free atoms' orbitals, made orthogonal by Löwdin's method, and our own script averages over energy, so counts and shares are approximate.", "A shell's centre is the mean energy of the middle 80% of its filled states, over all its element's atoms, and its marks are the means around their 10% and 90% points. Its count includes its share of the bonds, so a formally empty shell has one too.", "What a shell has below the lowest energy that is counted, as in the 2s bands of N, O and F, is left out, so its count can be short.", "Energies are from the valence-band top, and states are counted down to −12 eV. A shell may have gaps between its marks, so its centre is a mean and needn't be a level. Weight in a distant band can pull a mark far out, and the centre too.", "The shares of the highest filled and the lowest empty state are means over any states that are degenerate with them. Those within 0.3 eV can differ, since a flatter band nearby can outweigh that state.", "The rest of the states lies in shells that aren't named, such as most elements' outer s, or in no orbital, as between the atoms. Most metals' empty p shells aren't projected on, so their neighbours' counts and shares take in part of that weight.", "The remaining notes are on the crystal's structure and ground state.", "Without a U, the gap in r²SCAN+rVV10 of a compound with moments on an open d shell can be several times too narrow.", "r²SCAN+rVV10 can choose the wrong magnetic order, or give one to a crystal that really has none."], "values": {"filled_shells": {"Ni 3d": {"electrons_per_atom": 8.3, "centre_eV": -1.77, "lower_mark_eV": -4.4, "upper_mark_eV": -0.5}, "C 2p": {"electrons_per_atom": 2.4, "centre_eV": -5.75, "lower_mark_eV": -9.0, "upper_mark_eV": -2.4}, "O 2p": {"electrons_per_atom": 4.7, "centre_eV": -4.33, "lower_mark_eV": -8.1, "upper_mark_eV": -1.1}, "N 2p": {"electrons_per_atom": 3.3, "centre_eV": -4.9, "lower_mark_eV": -8.5, "upper_mark_eV": -1.3}, "H 1s": {"electrons_per_atom": 0.6, "centre_eV": -6.72, "lower_mark_eV": -9.4, "upper_mark_eV": -4.3}}, "shares_within_0.3_eV_of_the_valence_band_top_percent": {"Ni 3d": 33, "N 2p": 29, "O 2p": 24, "C 2p": 9, "the rest": 5}, "shares_within_0.3_eV_of_the_conduction_band_bottom_percent": {"C 2p": 61, "N 2p": 24, "O 2p": 5, "Ni 3d": 3, "H 1s": 1, "the rest": 5}, "shares_of_the_highest_filled_state_percent": {"N 2p": 33, "O 2p": 27, "Ni 3d": 26, "C 2p": 12, "the rest": 2}, "shares_of_the_lowest_empty_state_percent": {"C 2p": 56, "N 2p": 24, "Ni 3d": 7, "O 2p": 6, "H 1s": 1, "the rest": 5}}, "structure": {"cell": {"a": 4.826, "b": 10.552, "c": 10.779, "beta": 92.43}, "sites": [["Ni", "2a", 0, 0, 0], ["C", "4e", 0.0908, 0.2427, 0.145], ["C", "4e", 0.2234, 0.1724, 0.7254], ["C", "4e", 0.2455, 0.0735, 0.2618], ["C", "4e", 0.3777, 0.2179, 0.8277], ["C", "4e", 0.3896, 0.1516, 0.3451], ["C", "4e", 0.4593, 0.6307, 0.5897], ["O", "4e", 0.1979, 0.6501, 0.5806], ["N", "4e", 0.1001, 0.117, 0.1619], ["N", "4e", 0.4093, 0.0375, 0.9632], ["H", "4e", 0.0245, 0.7259, 0.9378], ["H", "4e", 0.2095, 0.0714, 0.7086], ["H", "4e", 0.2483, 0.5285, 0.7734], ["H", "4e", 0.5103, 0.1115, 0.4227]], "relaxed_in": "r²SCAN+rVV10", "starting_structure": "a measured one from the Crystallography Open Database"}, "ground_state": {"method": "r²SCAN+rVV10", "program": "our DFT code", "energy_above_hull_meV_per_atom": 233, "magnetic_order": "antiferromagnetic"}, "run_times": {"this_property": ["Our DFT code, r²SCAN+rVV10 single point with density of states (108 atoms, 3×3×3 k-mesh, 6×6×6 k-mesh for the density of states, spin-polarised): 7.1 min on 16 vCPUs (AMD EPYC)."]}}